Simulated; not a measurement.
{"material": "amorphous Ge₀.₉Mg₀.₁O₁.₉ on GaN", "family": "amorphous insulators on GaN and silicon carbide", "design": {"channel": "GaN", "host": "Ge", "guest": "Mg", "share": 0.1, "nitrogen": 0}, "what": "one periodic stack of amorphous Ge₀.₉Mg₀.₁O₁.₉ and GaN(0001), with two interfaces", "formula": "Ga120Mg4Ge37H18N120O87", "method": "Quenched from the melt with the learned potential PET-MAD, and partly relaxed in r²SCAN with the channel's inner planes held. The barriers use this stack's line-up, HSE06 edges for the channel, and dielectric-dependent PBE0 edges for the vibrating glass. The channel is two mirrored halves, whose backs are capped with hydrogen and face each other across a gap.", "check_against_measurements": {"summary": "Barriers for holes were compared with 18 photoemission values from three groups, mostly of simple oxides on GaN. A change of insulator within one group's values was 0.63 eV off, against 1.03 eV for predicting no change, but among the metal oxides alone it was hardly better than predicting no change. Barriers for electrons failed the same check (1.6 eV off, no better than no change), and oxynitrides, the interface's own dipole and the other properties are unchecked.", "properties": {"barrier for holes": {"bar": "missed, with an error in a change of 0.63 eV, where 0.5 was allowed and predicting no change gives 1.03", "least_change_taken_as_resolved": "0.65 eV"}}, "failed": {"barrier for electrons": "an error in a change of 1.63 eV, against a bar of 0.50 and 1.60 for predicting no change"}}, "known_limit": "Against 12 measured cases on GaN and SiC, ten of this method's conduction edges were within about 0.8 eV, as often high as low. MgO's was about 3 eV too low, and that of an oxide of Al and Ti 1.5 eV too high. So a change in the barrier for electrons between insulators was no better than predicting none.", "caveats": ["By our own rule, a cell is partly crystallised if its cations' strongest Bragg peak is over half a perfect crystal's. Glassy ones have 0.15 to 0.4 of it, and some lie between.", "The hybrid's gaps of these glasses can miss those of real films by about 2 eV either way. Silica's is 9.9 eV against a measured 8.9 (Afanas'ev and Stesmans, 2000), and MgO's barriers on GaN are 2.3 eV for holes and 0.1 for electrons, against a measured 1.2 and 2.8 (Supardan and colleagues, 2019)."], "quench_ps": 14.1, "partly_crystallised": false, "strongest_bragg_peak_of_the_cations": 0.235, "barriers_ev": {"electrons": 0.519, "holes": 2.607}, "r2scan_gap_at_one_k_point_ev": 2.413, "largest_force_left_ev_angstrom": 0.042, "structure_from_learned_potential": {"lattice_angstrom": [[9.567, 5.524, 0.0], [-9.567, 5.524, 0.0], [0.0, 0.0, 48.574]], "sites_fractional": [["Ga", 0.9981, 0.4973, 0.5769], ["Ga", 0.1679, 0.8279, 0.5788], ["Ga", 0.0001, 0.9998, 0.5781], ["Ga", 0.1688, 0.3365, 0.5786], ["Ga", 0.3366, 0.6697, 0.5778], ["Ga", 0.3333, 0.1678, 0.5726], ["Ga", 0.5028, 0.5035, 0.5784], ["Ga", 0.6708, 0.8384, 0.5778], ["Ga", 0.5047, 0.0051, 0.5788], ["Ga", 0.6754, 0.3464, 0.5768], ["Ga", 0.8377, 0.6687, 0.5777], ["Ga", 0.8372, 0.1688, 0.5769], ["N", 0.1678, 0.663, 0.5643], ["N", 0.3339, 0.0, 0.5652], ["N", 0.1665, 0.1669, 0.5644], ["N", 0.3371, 0.5015, 0.5645], ["N", 0.5034, 0.8396, 0.5645], ["N", 0.4997, 0.3355, 0.5646], ["N", 0.6702, 0.6676, 0.5649], ["N", 0.8363, 0.9995, 0.5635], ["N", 0.6697, 0.1747, 0.5652], ["N", 0.8394, 0.5078, 0.5622], ["N", 0.0054, 0.8351, 0.5647], ["N", 0.0036, 0.3335, 0.564], ["Ga", 0.1667, 0.6657, 0.5244], ["Ga", 0.3332, 0.9983, 0.5242], ["Ga", 0.165, 0.1666, 0.5239], ["Ga", 0.3337, 0.5001, 0.5246], ["Ga", 0.5006, 0.834, 0.5246], ["Ga", 0.5011, 0.3351, 0.5238], ["Ga", 0.6676, 0.6669, 0.5247], ["Ga", 0.8335, 0.9993, 0.5241], ["Ga", 0.6672, 0.1677, 0.5247], ["Ga", 0.8347, 0.5018, 0.5234], ["Ga", 0.0008, 0.8333, 0.5247], ["Ga", 0.0006, 0.3335, 0.5242], ["N", 0.0, 0.5, 0.511], ["N", 0.1667, 0.8333, 0.511], ["N", 0.0, 0.0, 0.511], ["N", 0.1667, 0.3333, 0.511], ["N", 0.3333, 0.6667, 0.511], ["N", 0.3333, 0.1667, 0.511], ["N", 0.5, 0.5, 0.511], ["N", 0.6667, 0.8333, 0.511], ["N", 0.5, 0.0, 0.511], ["N", 0.6667, 0.3333, 0.511], ["N", 0.8333, 0.6667, 0.511], ["N", 0.8333, 0.1667, 0.511], ["Ga", 0.0, 0.5, 0.4707], ["Ga", 0.1667, 0.8333, 0.4707], ["Ga", 0.0, 0.0, 0.4707], ["Ga", 0.1667, 0.3333, 0.4707], ["Ga", 0.3333, 0.6667, 0.4707], ["Ga", 0.3333, 0.1667, 0.4707], ["Ga", 0.5, 0.5, 0.4707], ["Ga", 0.6667, 0.8333, 0.4707], ["Ga", 0.5, 0.0, 0.4707], ["Ga", 0.6667, 0.3333, 0.4707], ["Ga", 0.8333, 0.6667, 0.4707], ["Ga", 0.8333, 0.1667, 0.4707], ["N", 0.1667, 0.6667, 0.4575], ["N", 0.3333, 1.0, 0.4575], ["N", 0.1667, 0.1667, 0.4575], ["N", 0.3333, 0.5, 0.4575], ["N", 0.5, 0.8333, 0.4575], ["N", 0.5, 0.3333, 0.4575], ["N", 0.6667, 0.6667, 0.4575], ["N", 0.8333, 1.0, 0.4575], ["N", 0.6667, 0.1667, 0.4575], ["N", 0.8333, 0.5, 0.4575], ["N", 0.0, 0.8333, 0.4575], ["N", 1.0, 0.3333, 0.4575], ["Ga", 0.1667, 0.6667, 0.4172], ["Ga", 0.3333, 1.0, 0.4172], ["Ga", 0.1667, 0.1667, 0.4172], ["Ga", 0.3333, 0.5, 0.4172], ["Ga", 0.5, 0.8333, 0.4172], ["Ga", 0.5, 0.3333, 0.4172], ["Ga", 0.6667, 0.6667, 0.4172], ["Ga", 0.8333, 1.0, 0.4172], ["Ga", 0.6667, 0.1667, 0.4172], ["Ga", 0.8333, 0.5, 0.4172], ["Ga", 0.0, 0.8333, 0.4172], ["Ga", 1.0, 0.3333, 0.4172], ["N", 0.0, 0.5, 0.404], ["N", 0.1667, 0.8333, 0.404], ["N", 0.0, 0.0, 0.404], ["N", 0.1667, 0.3333, 0.404], ["N", 0.3333, 0.6667, 0.404], ["N", 0.3333, 0.1667, 0.404], ["N", 0.5, 0.5, 0.404], ["N", 0.6667, 0.8333, 0.404], ["N", 0.5, 0.0, 0.404], ["N", 0.6667, 0.3333, 0.404], ["N", 0.8333, 0.6667, 0.404], ["N", 0.8333, 0.1667, 0.404], ["Ga", 0.0, 0.5, 0.3638], ["Ga", 0.1667, 0.8333, 0.3638], ["Ga", 0.0, 0.0, 0.3638], ["Ga", 0.1667, 0.3333, 0.3638], ["Ga", 0.3333, 0.6667, 0.3638], ["Ga", 0.3333, 0.1667, 0.3638], ["Ga", 0.5, 0.5, 0.3638], ["Ga", 0.6667, 0.8333, 0.3638], ["Ga", 0.5, 0.0, 0.3638], ["Ga", 0.6667, 0.3333, 0.3638], ["Ga", 0.8333, 0.6667, 0.3638], ["Ga", 0.8333, 0.1667, 0.3638], ["N", 0.1667, 0.6667, 0.3506], ["N", 0.3333, 1.0, 0.3506], ["N", 0.1667, 0.1667, 0.3506], ["N", 0.3333, 0.5, 0.3506], ["N", 0.5, 0.8333, 0.3506], ["N", 0.5, 0.3333, 0.3506], ["N", 0.6667, 0.6667, 0.3506], ["N", 0.8333, 1.0, 0.3506], ["N", 0.6667, 0.1667, 0.3506], ["N", 0.8333, 0.5, 0.3506], ["N", 0.0, 0.8333, 0.3506], ["N", 1.0, 0.3333, 0.3506], ["H", 0.3333, 1.0, 0.3296], ["H", 0.1667, 0.1667, 0.3296], ["H", 0.3333, 0.5, 0.3296], ["H", 0.5, 0.8333, 0.3296], ["H", 0.6667, 0.6667, 0.3296], ["H", 0.6667, 0.1667, 0.3296], ["H", 0.8333, 0.5, 0.3296], ["H", 0.0, 0.8333, 0.3296], ["H", 1.0, 0.3333, 0.3296], ["Ga", 0.0006, 0.5017, 0.9987], ["Ga", 0.1651, 0.8329, 0.0003], ["Ga", 0.0051, 0.0015, 0.0033], ["Ga", 0.1689, 0.3357, 0.9991], ["Ga", 0.3384, 0.6716, 0.9998], ["Ga", 0.3341, 0.1662, 0.9999], ["Ga", 0.4968, 0.5003, 0.997], ["Ga", 0.6691, 0.8325, 0.0011], ["Ga", 0.5013, 0.9994, 0.0003], ["Ga", 0.67, 0.3375, 0.0002], ["Ga", 0.8307, 0.666, 0.0011], ["Ga", 0.8376, 0.1667, 0.0005], ["N", 0.1686, 0.6676, 0.0124], ["N", 0.3352, 0.9996, 0.0133], ["N", 0.1697, 0.1702, 0.0139], ["N", 0.3338, 0.5027, 0.0128], ["N", 0.5046, 0.8366, 0.0139], ["N", 0.5006, 0.3346, 0.0119], ["N", 0.6614, 0.6626, 0.0133], ["N", 0.8373, 0.0015, 0.0142], ["N", 0.669, 0.1679, 0.0124], ["N", 0.8352, 0.5006, 0.0143], ["N", 0.9984, 0.8321, 0.0143], ["N", 0.0015, 0.335, 0.0124], ["Ga", 0.1668, 0.6664, 0.0528], ["Ga", 0.3336, 0.0, 0.0533], ["Ga", 0.1677, 0.1681, 0.0537], ["Ga", 0.334, 0.5005, 0.0527], ["Ga", 0.5004, 0.8337, 0.0536], ["Ga", 0.5003, 0.3343, 0.0525], ["Ga", 0.6652, 0.6652, 0.0531], ["Ga", 0.8335, 0.0002, 0.0539], ["Ga", 0.667, 0.1669, 0.053], ["Ga", 0.834, 0.4999, 0.0535], ["Ga", 0.9996, 0.8325, 0.054], ["Ga", 0.0007, 0.3341, 0.0528], ["N", 0.0, 0.5, 0.0666], ["N", 0.1667, 0.8333, 0.0666], ["N", 0.0, 0.0, 0.0666], ["N", 0.1667, 0.3333, 0.0666], ["N", 0.3333, 0.6667, 0.0666], ["N", 0.3333, 0.1667, 0.0666], ["N", 0.5, 0.5, 0.0666], ["N", 0.6667, 0.8333, 0.0666], ["N", 0.5, 0.0, 0.0666], ["N", 0.6667, 0.3333, 0.0666], ["N", 0.8333, 0.6667, 0.0666], ["N", 0.8333, 0.1667, 0.0666], ["Ga", 0.0, 0.5, 0.1069], ["Ga", 0.1667, 0.8333, 0.1069], ["Ga", 0.0, 0.0, 0.1069], ["Ga", 0.1667, 0.3333, 0.1069], ["Ga", 0.3333, 0.6667, 0.1069], ["Ga", 0.3333, 0.1667, 0.1069], ["Ga", 0.5, 0.5, 0.1069], ["Ga", 0.6667, 0.8333, 0.1069], ["Ga", 0.5, 0.0, 0.1069], ["Ga", 0.6667, 0.3333, 0.1069], ["Ga", 0.8333, 0.6667, 0.1069], ["Ga", 0.8333, 0.1667, 0.1069], ["N", 0.1667, 0.6667, 0.1201], ["N", 0.3333, 1.0, 0.1201], ["N", 0.1667, 0.1667, 0.1201], ["N", 0.3333, 0.5, 0.1201], ["N", 0.5, 0.8333, 0.1201], ["N", 0.5, 0.3333, 0.1201], ["N", 0.6667, 0.6667, 0.1201], ["N", 0.8333, 1.0, 0.1201], ["N", 0.6667, 0.1667, 0.1201], ["N", 0.8333, 0.5, 0.1201], ["N", 0.0, 0.8333, 0.1201], ["N", 1.0, 0.3333, 0.1201], ["Ga", 0.1667, 0.6667, 0.1604], ["Ga", 0.3333, 1.0, 0.1604], ["Ga", 0.1667, 0.1667, 0.1604], ["Ga", 0.3333, 0.5, 0.1604], ["Ga", 0.5, 0.8333, 0.1604], ["Ga", 0.5, 0.3333, 0.1604], ["Ga", 0.6667, 0.6667, 0.1604], ["Ga", 0.8333, 1.0, 0.1604], ["Ga", 0.6667, 0.1667, 0.1604], ["Ga", 0.8333, 0.5, 0.1604], ["Ga", 0.0, 0.8333, 0.1604], ["Ga", 1.0, 0.3333, 0.1604], ["N", 0.0, 0.5, 0.1736], ["N", 0.1667, 0.8333, 0.1736], ["N", 0.0, 0.0, 0.1736], ["N", 0.1667, 0.3333, 0.1736], ["N", 0.3333, 0.6667, 0.1736], ["N", 0.3333, 0.1667, 0.1736], ["N", 0.5, 0.5, 0.1736], ["N", 0.6667, 0.8333, 0.1736], ["N", 0.5, 0.0, 0.1736], ["N", 0.6667, 0.3333, 0.1736], ["N", 0.8333, 0.6667, 0.1736], ["N", 0.8333, 0.1667, 0.1736], ["Ga", 0.0, 0.5, 0.2139], ["Ga", 0.1667, 0.8333, 0.2139], ["Ga", 0.0, 0.0, 0.2139], ["Ga", 0.1667, 0.3333, 0.2139], ["Ga", 0.3333, 0.6667, 0.2139], ["Ga", 0.3333, 0.1667, 0.2139], ["Ga", 0.5, 0.5, 0.2139], ["Ga", 0.6667, 0.8333, 0.2139], ["Ga", 0.5, 0.0, 0.2139], ["Ga", 0.6667, 0.3333, 0.2139], ["Ga", 0.8333, 0.6667, 0.2139], ["Ga", 0.8333, 0.1667, 0.2139], ["N", 0.1667, 0.6667, 0.2271], ["N", 0.3333, 1.0, 0.2271], ["N", 0.1667, 0.1667, 0.2271], ["N", 0.3333, 0.5, 0.2271], ["N", 0.5, 0.8333, 0.2271], ["N", 0.5, 0.3333, 0.2271], ["N", 0.6667, 0.6667, 0.2271], ["N", 0.8333, 1.0, 0.2271], ["N", 0.6667, 0.1667, 0.2271], ["N", 0.8333, 0.5, 0.2271], ["N", 0.0, 0.8333, 0.2271], ["N", 1.0, 0.3333, 0.2271], ["H", 0.3333, 1.0, 0.2481], ["H", 0.1667, 0.1667, 0.2481], ["H", 0.3333, 0.5, 0.2481], ["H", 0.5, 0.8333, 0.2481], ["H", 0.6667, 0.6667, 0.2481], ["H", 0.6667, 0.1667, 0.2481], ["H", 0.8333, 0.5, 0.2481], ["H", 0.0, 0.8333, 0.2481], ["H", 1.0, 0.3333, 0.2481], ["O", 0.8377, 0.5518, 0.9146], ["Ge", 0.6896, 0.5999, 0.8333], ["O", 0.2574, 0.4486, 0.7651], ["Ge", 0.5713, 0.2137, 0.7765], ["Mg", 0.6835, 0.1721, 0.9451], ["Ge", 0.314, 0.4174, 0.941], ["Ge", 0.7021, 0.7437, 0.737], ["O", 0.6503, 0.2086, 0.8543], ["O", 0.8844, 0.7991, 0.7394], ["O", 0.1096, 0.8827, 0.6573], ["Ge", 0.8646, 0.5222, 0.7932], ["O", 0.7174, 0.3852, 0.7769], ["O", 0.637, 0.6675, 0.907], ["O", 0.7846, 0.6413, 0.8639], ["O", 0.3087, 0.2921, 0.9162], ["Ge", 0.8203, 0.1647, 0.6446], ["Ge", 0.1503, 0.3107, 0.6496], ["Ge", 0.3951, 0.3298, 0.8854], ["O", 0.303, 0.0642, 0.7113], ["O", 0.3073, 0.1475, 0.9627], ["O", 0.7051, 0.846, 0.9642], ["O", 0.3083, 0.9247, 0.8655], ["O", 0.949, 0.4608, 0.8157], ["Ge", 0.8013, 0.9313, 0.6836], ["O", 0.7705, 0.0018, 0.8132], ["O", 0.4345, 0.197, 0.7561], ["O", 0.2888, 0.5296, 0.9177], ["O", 0.9842, 0.5096, 0.9613], ["O", 0.0786, 0.3193, 0.7213], ["O", 0.1751, 0.9161, 0.7605], ["Ge", 0.655, 0.8624, 0.8349], ["O", 0.9348, 0.4453, 0.612], ["O", 0.9594, 0.9151, 0.7921], ["Ge", 0.6908, 0.8456, 0.902], ["Ge", 0.5222, 0.4288, 0.7045], ["O", 0.309, 0.274, 0.8022], ["O", 0.1477, 0.8484, 0.9634], ["O", 0.4354, 0.0687, 0.6703], ["O", 0.832, 0.8222, 0.6623], ["O", 0.7234, 0.9017, 0.8677], ["O", 0.8091, 0.6395, 0.9643], ["Ge", 0.6318, 0.2327, 0.8878], ["Ge", 0.3497, 0.8081, 0.8502], ["O", 0.5036, 0.7078, 0.6649], ["Ge", 0.4201, 0.2671, 0.8266], ["O", 0.6912, 0.4401, 0.6094], ["O", 0.6054, 0.6938, 0.8255], ["O", 0.4981, 0.0097, 0.6162], ["Ge", 0.3324, 0.6355, 0.6785], ["Mg", 0.2454, 0.0708, 0.6716], ["Ge", 0.9584, 0.8533, 0.6376], ["O", 0.7116, 0.2399, 0.6474], ["O", 0.2307, 0.4823, 0.6619], ["O", 0.5683, 0.4259, 0.8324], ["O", 0.4843, 0.169, 0.8099], ["O", 0.6644, 0.812, 0.615], ["O", 0.4721, 0.1252, 0.9058], ["O", 0.1964, 0.2047, 0.6659], ["O", 0.6408, 0.8024, 0.7632], ["Ge", 0.1133, 0.5264, 0.8318], ["Mg", 0.6223, 0.1023, 0.8219], ["O", 0.686, 0.8461, 0.7105], ["O", 0.5808, 0.3069, 0.7063], ["Ge", 0.5334, 0.1381, 0.6397], ["O", 0.7327, 0.4982, 0.6578], ["O", 0.8553, 0.963, 0.9158], ["O", 0.516, 0.0009, 0.9615], ["Ge", 0.8602, 0.5212, 0.633], ["O", 0.2101, 0.71, 0.828], ["Ge", 0.9932, 0.8164, 0.7669], ["Ge", 0.2578, 0.4339, 0.7292], ["Ge", 0.1672, 0.9996, 0.9488], ["Ge", 0.7164, 0.5722, 0.8964], ["O", 0.6307, 0.5708, 0.7256], ["O", 0.1839, 0.3192, 0.6146], ["O", 0.1404, 0.138, 0.7494], ["O", 0.283, 0.762, 0.6719], ["O", 0.3564, 0.3558, 0.7205], ["O", 0.373, 0.457, 0.8683], ["Ge", 0.2619, 0.0813, 0.7455], ["Ge", 0.5709, 0.4283, 0.6401], ["O", 0.3747, 0.699, 0.9628], ["O", 0.3941, 0.7114, 0.8719], ["O", 0.3483, 0.2022, 0.8593], ["O", 0.3106, 0.8312, 0.9196], ["O", 0.0113, 0.0083, 0.9629], ["O", 0.7315, 0.0199, 0.6668], ["Ge", 0.2829, 0.5369, 0.8824], ["O", 0.2003, 0.8021, 0.6145], ["O", 0.7566, 0.2605, 0.9107], ["O", 0.1675, 0.3385, 0.9616], ["O", 0.2198, 0.4656, 0.8189], ["O", 0.1777, 0.9882, 0.9127], ["O", 0.1182, 0.4906, 0.8674], ["O", 0.5763, 0.8899, 0.9172], ["O", 0.9801, 0.2703, 0.6592], ["Ge", 0.0094, 0.1431, 0.7292], ["O", 0.514, 0.8996, 0.8321], ["O", 0.4689, 0.4856, 0.9595], ["O", 0.4853, 0.4453, 0.6703], ["O", 0.3584, 0.6656, 0.6148], ["O", 0.893, 0.6958, 0.6168], ["O", 0.3268, 0.6003, 0.7143], ["O", 0.4612, 0.2452, 0.6308], ["Ge", 0.4894, 0.1234, 0.7052], ["O", 0.0289, 0.2091, 0.7989], ["Ge", 0.2018, 0.3438, 0.7943], ["Ge", 0.4406, 0.8423, 0.9418], ["Ge", 0.5095, 0.6862, 0.6295], ["O", 0.9632, 0.0396, 0.7004], ["O", 0.5606, 0.0476, 0.7238], ["Ge", 0.1579, 0.7502, 0.6483], ["Mg", 0.6431, 0.9751, 0.7491], ["O", 0.8678, 0.0731, 0.754], ["O", 0.0148, 0.9922, 0.6156], ["O", 0.8248, 0.1131, 0.6118], ["O", 0.0039, 0.6005, 0.6566], ["O", 0.8118, 0.6324, 0.8081], ["O", 0.5813, 0.3902, 0.891], ["Ge", 0.8485, 0.9923, 0.9508], ["Ge", 0.8362, 0.5111, 0.9501], ["O", 0.5095, 0.5236, 0.6183], ["Ge", 0.3164, 0.9674, 0.9006], ["Ge", 0.9067, 0.0396, 0.7887], ["O", 0.9863, 0.6536, 0.7715], ["O", 0.6309, 0.097, 0.7803], ["O", 0.6957, 0.3427, 0.962], ["O", 0.8334, 0.1376, 0.9617]]}, "structure_after_r2scan": {"lattice_angstrom": [[9.567, 5.524, 0.0], [-9.567, 5.524, 0.0], [0.0, 0.0, 48.574]], "sites_fractional": [["Ga", 0.995, 0.4952, 0.5775], ["Ga", 0.1669, 0.827, 0.5789], ["Ga", 0.9987, 0.9988, 0.5784], ["Ga", 0.1668, 0.3348, 0.5786], ["Ga", 0.334, 0.6679, 0.5776], ["Ga", 0.3333, 0.1672, 0.5735], ["Ga", 0.5016, 0.5028, 0.5779], ["Ga", 0.6686, 0.8375, 0.5782], ["Ga", 0.5028, 0.0034, 0.5785], ["Ga", 0.6726, 0.3446, 0.5764], ["Ga", 0.8362, 0.6684, 0.5773], ["Ga", 0.8347, 0.1673, 0.5772], ["N", 0.1652, 0.6617, 0.5646], ["N", 0.3321, 0.9988, 0.5653], ["N", 0.1658, 0.1657, 0.5649], ["N", 0.3349, 0.4998, 0.5646], ["N", 0.5017, 0.8378, 0.5646], ["N", 0.4983, 0.335, 0.5644], ["N", 0.6688, 0.6675, 0.5649], ["N", 0.8347, 0.9988, 0.5639], ["N", 0.6674, 0.1732, 0.5651], ["N", 0.8374, 0.5068, 0.5624], ["N", 0.0044, 0.8346, 0.5649], ["N", 0.0011, 0.3323, 0.5643], ["Ga", 0.1662, 0.6655, 0.5245], ["Ga", 0.333, 0.9985, 0.5243], ["Ga", 0.1651, 0.1665, 0.5242], ["Ga", 0.3333, 0.4999, 0.5246], ["Ga", 0.5006, 0.8339, 0.5246], ["Ga", 0.5005, 0.3347, 0.5237], ["Ga", 0.6674, 0.6671, 0.5246], ["Ga", 0.8333, 0.9993, 0.5243], ["Ga", 0.6668, 0.1675, 0.5246], ["Ga", 0.8347, 0.5017, 0.5234], ["Ga", 0.0008, 0.8335, 0.5247], ["Ga", 0.0002, 0.3334, 0.5244], ["N", 0.0, 0.5, 0.511], ["N", 0.1667, 0.8333, 0.511], ["N", 0.0, 0.0, 0.511], ["N", 0.1667, 0.3333, 0.511], ["N", 0.3333, 0.6667, 0.511], ["N", 0.3333, 0.1667, 0.511], ["N", 0.5, 0.5, 0.511], ["N", 0.6667, 0.8333, 0.511], ["N", 0.5, 0.0, 0.511], ["N", 0.6667, 0.3333, 0.511], ["N", 0.8333, 0.6667, 0.511], ["N", 0.8333, 0.1667, 0.511], ["Ga", 0.0, 0.5, 0.4707], ["Ga", 0.1667, 0.8333, 0.4707], ["Ga", 0.0, 0.0, 0.4707], ["Ga", 0.1667, 0.3333, 0.4707], ["Ga", 0.3333, 0.6667, 0.4707], ["Ga", 0.3333, 0.1667, 0.4707], ["Ga", 0.5, 0.5, 0.4707], ["Ga", 0.6667, 0.8333, 0.4707], ["Ga", 0.5, 0.0, 0.4707], ["Ga", 0.6667, 0.3333, 0.4707], ["Ga", 0.8333, 0.6667, 0.4707], ["Ga", 0.8333, 0.1667, 0.4707], ["N", 0.1667, 0.6667, 0.4575], ["N", 0.3333, 1.0, 0.4575], ["N", 0.1667, 0.1667, 0.4575], ["N", 0.3333, 0.5, 0.4575], ["N", 0.5, 0.8333, 0.4575], ["N", 0.5, 0.3333, 0.4575], ["N", 0.6667, 0.6667, 0.4575], ["N", 0.8333, 1.0, 0.4575], ["N", 0.6667, 0.1667, 0.4575], ["N", 0.8333, 0.5, 0.4575], ["N", 0.0, 0.8333, 0.4575], ["N", 1.0, 0.3333, 0.4575], ["Ga", 0.1667, 0.6667, 0.4172], ["Ga", 0.3333, 1.0, 0.4172], ["Ga", 0.1667, 0.1667, 0.4172], ["Ga", 0.3333, 0.5, 0.4172], ["Ga", 0.5, 0.8333, 0.4172], ["Ga", 0.5, 0.3333, 0.4172], ["Ga", 0.6667, 0.6667, 0.4172], ["Ga", 0.8333, 1.0, 0.4172], ["Ga", 0.6667, 0.1667, 0.4172], ["Ga", 0.8333, 0.5, 0.4172], ["Ga", 0.0, 0.8333, 0.4172], ["Ga", 1.0, 0.3333, 0.4172], ["N", 0.0, 0.5, 0.404], ["N", 0.1667, 0.8333, 0.404], ["N", 0.0, 0.0, 0.404], ["N", 0.1667, 0.3333, 0.404], ["N", 0.3333, 0.6667, 0.404], ["N", 0.3333, 0.1667, 0.404], ["N", 0.5, 0.5, 0.404], ["N", 0.6667, 0.8333, 0.404], ["N", 0.5, 0.0, 0.404], ["N", 0.6667, 0.3333, 0.404], ["N", 0.8333, 0.6667, 0.404], ["N", 0.8333, 0.1667, 0.404], ["Ga", 0.0, 0.5, 0.3638], ["Ga", 0.1667, 0.8333, 0.3638], ["Ga", 0.0, 0.0, 0.3638], ["Ga", 0.1667, 0.3333, 0.3638], ["Ga", 0.3333, 0.6667, 0.3638], ["Ga", 0.3333, 0.1667, 0.3638], ["Ga", 0.5, 0.5, 0.3638], ["Ga", 0.6667, 0.8333, 0.3638], ["Ga", 0.5, 0.0, 0.3638], ["Ga", 0.6667, 0.3333, 0.3638], ["Ga", 0.8333, 0.6667, 0.3638], ["Ga", 0.8333, 0.1667, 0.3638], ["N", 0.1667, 0.6667, 0.3506], ["N", 0.3333, 1.0, 0.3506], ["N", 0.1667, 0.1667, 0.3506], ["N", 0.3333, 0.5, 0.3506], ["N", 0.5, 0.8333, 0.3506], ["N", 0.5, 0.3333, 0.3506], ["N", 0.6667, 0.6667, 0.3506], ["N", 0.8333, 1.0, 0.3506], ["N", 0.6667, 0.1667, 0.3506], ["N", 0.8333, 0.5, 0.3506], ["N", 0.0, 0.8333, 0.3506], ["N", 1.0, 0.3333, 0.3506], ["H", 0.3333, 1.0, 0.3296], ["H", 0.1667, 0.1667, 0.3296], ["H", 0.3333, 0.5, 0.3296], ["H", 0.5, 0.8333, 0.3296], ["H", 0.6667, 0.6667, 0.3296], ["H", 0.6667, 0.1667, 0.3296], ["H", 0.8333, 0.5, 0.3296], ["H", 0.0, 0.8333, 0.3296], ["H", 1.0, 0.3333, 0.3296], ["Ga", 0.9991, 0.501, 0.9987], ["Ga", 0.1632, 0.8316, 0.0006], ["Ga", 0.0029, 0.0003, 0.0033], ["Ga", 0.1667, 0.3341, 0.9995], ["Ga", 0.3363, 0.6699, 0.0], ["Ga", 0.3316, 0.1643, 0.9999], ["Ga", 0.4942, 0.498, 0.9969], ["Ga", 0.6667, 0.8307, 0.0012], ["Ga", 0.4989, 0.9975, 0.0003], ["Ga", 0.6682, 0.3362, 0.0003], ["Ga", 0.8289, 0.6647, 0.001], ["Ga", 0.8359, 0.1653, 0.0004], ["N", 0.1669, 0.6663, 0.0124], ["N", 0.3336, 0.9985, 0.0133], ["N", 0.1678, 0.1685, 0.0139], ["N", 0.3323, 0.5013, 0.0128], ["N", 0.5028, 0.8353, 0.0138], ["N", 0.4988, 0.333, 0.0118], ["N", 0.6596, 0.6609, 0.0131], ["N", 0.8353, 0.0001, 0.014], ["N", 0.6673, 0.1662, 0.0122], ["N", 0.8338, 0.4997, 0.0141], ["N", 0.9964, 0.8311, 0.0143], ["N", 0.9995, 0.334, 0.0124], ["Ga", 0.1666, 0.6662, 0.0529], ["Ga", 0.3335, 1.0, 0.0534], ["Ga", 0.1675, 0.1678, 0.0538], ["Ga", 0.3338, 0.5003, 0.0529], ["Ga", 0.5002, 0.8335, 0.0536], ["Ga", 0.4999, 0.334, 0.0526], ["Ga", 0.6649, 0.6649, 0.0531], ["Ga", 0.8334, 0.0001, 0.054], ["Ga", 0.6667, 0.1667, 0.0531], ["Ga", 0.8338, 0.5, 0.0536], ["Ga", 0.9993, 0.8324, 0.054], ["Ga", 0.0003, 0.334, 0.0529], ["N", 0.0, 0.5, 0.0666], ["N", 0.1667, 0.8333, 0.0666], ["N", 0.0, 0.0, 0.0666], ["N", 0.1667, 0.3333, 0.0666], ["N", 0.3333, 0.6667, 0.0666], ["N", 0.3333, 0.1667, 0.0666], ["N", 0.5, 0.5, 0.0666], ["N", 0.6667, 0.8333, 0.0666], ["N", 0.5, 0.0, 0.0666], ["N", 0.6667, 0.3333, 0.0666], ["N", 0.8333, 0.6667, 0.0666], ["N", 0.8333, 0.1667, 0.0666], ["Ga", 0.0, 0.5, 0.1069], ["Ga", 0.1667, 0.8333, 0.1069], ["Ga", 0.0, 0.0, 0.1069], ["Ga", 0.1667, 0.3333, 0.1069], ["Ga", 0.3333, 0.6667, 0.1069], ["Ga", 0.3333, 0.1667, 0.1069], ["Ga", 0.5, 0.5, 0.1069], ["Ga", 0.6667, 0.8333, 0.1069], ["Ga", 0.5, 0.0, 0.1069], ["Ga", 0.6667, 0.3333, 0.1069], ["Ga", 0.8333, 0.6667, 0.1069], ["Ga", 0.8333, 0.1667, 0.1069], ["N", 0.1667, 0.6667, 0.1201], ["N", 0.3333, 1.0, 0.1201], ["N", 0.1667, 0.1667, 0.1201], ["N", 0.3333, 0.5, 0.1201], ["N", 0.5, 0.8333, 0.1201], ["N", 0.5, 0.3333, 0.1201], ["N", 0.6667, 0.6667, 0.1201], ["N", 0.8333, 1.0, 0.1201], ["N", 0.6667, 0.1667, 0.1201], ["N", 0.8333, 0.5, 0.1201], ["N", 0.0, 0.8333, 0.1201], ["N", 1.0, 0.3333, 0.1201], ["Ga", 0.1667, 0.6667, 0.1604], ["Ga", 0.3333, 1.0, 0.1604], ["Ga", 0.1667, 0.1667, 0.1604], ["Ga", 0.3333, 0.5, 0.1604], ["Ga", 0.5, 0.8333, 0.1604], ["Ga", 0.5, 0.3333, 0.1604], ["Ga", 0.6667, 0.6667, 0.1604], ["Ga", 0.8333, 1.0, 0.1604], ["Ga", 0.6667, 0.1667, 0.1604], ["Ga", 0.8333, 0.5, 0.1604], ["Ga", 0.0, 0.8333, 0.1604], ["Ga", 1.0, 0.3333, 0.1604], ["N", 0.0, 0.5, 0.1736], ["N", 0.1667, 0.8333, 0.1736], ["N", 0.0, 0.0, 0.1736], ["N", 0.1667, 0.3333, 0.1736], ["N", 0.3333, 0.6667, 0.1736], ["N", 0.3333, 0.1667, 0.1736], ["N", 0.5, 0.5, 0.1736], ["N", 0.6667, 0.8333, 0.1736], ["N", 0.5, 0.0, 0.1736], ["N", 0.6667, 0.3333, 0.1736], ["N", 0.8333, 0.6667, 0.1736], ["N", 0.8333, 0.1667, 0.1736], ["Ga", 0.0, 0.5, 0.2139], ["Ga", 0.1667, 0.8333, 0.2139], ["Ga", 0.0, 0.0, 0.2139], ["Ga", 0.1667, 0.3333, 0.2139], ["Ga", 0.3333, 0.6667, 0.2139], ["Ga", 0.3333, 0.1667, 0.2139], ["Ga", 0.5, 0.5, 0.2139], ["Ga", 0.6667, 0.8333, 0.2139], ["Ga", 0.5, 0.0, 0.2139], ["Ga", 0.6667, 0.3333, 0.2139], ["Ga", 0.8333, 0.6667, 0.2139], ["Ga", 0.8333, 0.1667, 0.2139], ["N", 0.1667, 0.6667, 0.2271], ["N", 0.3333, 1.0, 0.2271], ["N", 0.1667, 0.1667, 0.2271], ["N", 0.3333, 0.5, 0.2271], ["N", 0.5, 0.8333, 0.2271], ["N", 0.5, 0.3333, 0.2271], ["N", 0.6667, 0.6667, 0.2271], ["N", 0.8333, 1.0, 0.2271], ["N", 0.6667, 0.1667, 0.2271], ["N", 0.8333, 0.5, 0.2271], ["N", 0.0, 0.8333, 0.2271], ["N", 1.0, 0.3333, 0.2271], ["H", 0.3333, 1.0, 0.2481], ["H", 0.1667, 0.1667, 0.2481], ["H", 0.3333, 0.5, 0.2481], ["H", 0.5, 0.8333, 0.2481], ["H", 0.6667, 0.6667, 0.2481], ["H", 0.6667, 0.1667, 0.2481], ["H", 0.8333, 0.5, 0.2481], ["H", 0.0, 0.8333, 0.2481], ["H", 1.0, 0.3333, 0.2481], ["O", 0.8272, 0.542, 0.9143], ["Ge", 0.6674, 0.5822, 0.8333], ["O", 0.2418, 0.4326, 0.7651], ["Ge", 0.5516, 0.1984, 0.7768], ["Mg", 0.6802, 0.1687, 0.9453], ["Ge", 0.3062, 0.4084, 0.9411], ["Ge", 0.6857, 0.7317, 0.7369], ["O", 0.6342, 0.1952, 0.8535], ["O", 0.8674, 0.7852, 0.7391], ["O", 0.0927, 0.8758, 0.6579], ["Ge", 0.8466, 0.5075, 0.7936], ["O", 0.7004, 0.3683, 0.7776], ["O", 0.6266, 0.6573, 0.9074], ["O", 0.7649, 0.6238, 0.8635], ["O", 0.297, 0.2809, 0.9165], ["Ge", 0.8012, 0.1548, 0.645], ["Ge", 0.1322, 0.3037, 0.6497], ["Ge", 0.3814, 0.3168, 0.8854], ["O", 0.2828, 0.051, 0.7115], ["O", 0.3017, 0.1422, 0.9626], ["O", 0.6989, 0.8425, 0.9641], ["O", 0.2862, 0.9055, 0.8654], ["O", 0.9319, 0.4477, 0.8163], ["Ge", 0.7828, 0.9184, 0.6834], ["O", 0.7498, 0.9871, 0.8131], ["O", 0.4153, 0.1832, 0.7565], ["O", 0.2774, 0.5188, 0.9181], ["O", 0.9822, 0.5084, 0.9611], ["O", 0.0613, 0.3068, 0.7215], ["O", 0.1564, 0.903, 0.7611], ["Ge", 0.6364, 0.847, 0.835], ["O", 0.9281, 0.4427, 0.6125], ["O", 0.9369, 0.8986, 0.7919], ["Ge", 0.6792, 0.835, 0.902], ["Ge", 0.5055, 0.4173, 0.7039], ["O", 0.2809, 0.2479, 0.8024], ["O", 0.1436, 0.8444, 0.9636], ["O", 0.4124, 0.0633, 0.6695], ["O", 0.8151, 0.8093, 0.6626], ["O", 0.7095, 0.8872, 0.8674], ["O", 0.8073, 0.6383, 0.9641], ["Ge", 0.6167, 0.2174, 0.8871], ["Ge", 0.3319, 0.7918, 0.8503], ["O", 0.4885, 0.6965, 0.6652], ["Ge", 0.3975, 0.2484, 0.8264], ["O", 0.683, 0.4323, 0.6096], ["O", 0.5862, 0.6788, 0.8254], ["O", 0.4863, 0.002, 0.616], ["Ge", 0.3161, 0.6261, 0.6782], ["Mg", 0.2224, 0.063, 0.6724], ["Ge", 0.9425, 0.8454, 0.6376], ["O", 0.6905, 0.2269, 0.6493], ["O", 0.2092, 0.4778, 0.6606], ["O", 0.5438, 0.4096, 0.8312], ["O", 0.4643, 0.1516, 0.8101], ["O", 0.6557, 0.8065, 0.6155], ["O", 0.4549, 0.1136, 0.9044], ["O", 0.1808, 0.2027, 0.6671], ["O", 0.6281, 0.7921, 0.7635], ["Ge", 0.0968, 0.5097, 0.8319], ["Mg", 0.6075, 0.0866, 0.8212], ["O", 0.6694, 0.8365, 0.7108], ["O", 0.5616, 0.2941, 0.7068], ["Ge", 0.5152, 0.1288, 0.6392], ["O", 0.7189, 0.4887, 0.6579], ["O", 0.8445, 0.955, 0.9155], ["O", 0.5114, 0.9969, 0.9613], ["Ge", 0.8489, 0.5158, 0.6331], ["O", 0.1961, 0.6927, 0.8274], ["Ge", 0.9742, 0.8021, 0.7669], ["Ge", 0.2407, 0.4204, 0.729], ["Ge", 0.1608, 0.9943, 0.949], ["Ge", 0.7026, 0.5593, 0.8965], ["O", 0.6126, 0.5597, 0.7251], ["O", 0.165, 0.3086, 0.6148], ["O", 0.1214, 0.1245, 0.7493], ["O", 0.2701, 0.7559, 0.6723], ["O", 0.3404, 0.3438, 0.7203], ["O", 0.3603, 0.4451, 0.8684], ["Ge", 0.243, 0.0676, 0.7457], ["Ge", 0.5592, 0.4202, 0.6395], ["O", 0.3686, 0.6941, 0.9628], ["O", 0.3793, 0.6976, 0.872], ["O", 0.3305, 0.1876, 0.8596], ["O", 0.3005, 0.8226, 0.9199], ["O", 0.0054, 0.0032, 0.9626], ["O", 0.7136, 0.0068, 0.6666], ["Ge", 0.2688, 0.5233, 0.8827], ["O", 0.1875, 0.8004, 0.6153], ["O", 0.7421, 0.2454, 0.9097], ["O", 0.161, 0.3292, 0.962], ["O", 0.1976, 0.4433, 0.8188], ["O", 0.1645, 0.9781, 0.9129], ["O", 0.1044, 0.4772, 0.8676], ["O", 0.5649, 0.8812, 0.9166], ["O", 0.9609, 0.2595, 0.6597], ["Ge", 0.9915, 0.1301, 0.7287], ["O", 0.4965, 0.8856, 0.8324], ["O", 0.4625, 0.4785, 0.9593], ["O", 0.4696, 0.4319, 0.6697], ["O", 0.3502, 0.6631, 0.6147], ["O", 0.8801, 0.6894, 0.6169], ["O", 0.309, 0.5865, 0.7139], ["O", 0.4479, 0.2381, 0.6287], ["Ge", 0.4692, 0.1112, 0.7046], ["O", 0.005, 0.1921, 0.7978], ["Ge", 0.1794, 0.3235, 0.7937], ["Ge", 0.4332, 0.8374, 0.9418], ["Ge", 0.4996, 0.6805, 0.6295], ["O", 0.9461, 0.0261, 0.7], ["O", 0.5385, 0.0311, 0.7224], ["Ge", 0.1447, 0.7457, 0.6489], ["Mg", 0.6232, 0.96, 0.7476], ["O", 0.8481, 0.059, 0.7532], ["O", 0.9983, 0.9859, 0.6162], ["O", 0.8029, 0.1061, 0.6119], ["O", 0.9903, 0.5968, 0.6571], ["O", 0.7909, 0.6153, 0.8084], ["O", 0.5678, 0.3781, 0.8906], ["Ge", 0.8427, 0.9873, 0.9505], ["Ge", 0.8335, 0.5092, 0.95], ["O", 0.501, 0.5188, 0.618], ["Ge", 0.3007, 0.954, 0.9003], ["Ge", 0.8829, 0.0216, 0.7878], ["O", 0.967, 0.6396, 0.7719], ["O", 0.6095, 0.0802, 0.7794], ["O", 0.6945, 0.3404, 0.9619], ["O", 0.8296, 0.1337, 0.9614]]}, "definitions": "The barrier for holes is the channel's valence edge less the insulator's, and that for electrons is the insulator's conduction edge less the channel's. By our own rule, the glass's valence edge passes over one filled level for every 20 anions, which in oxides usually puts it 0.2 to 0.7 eV under the highest, and with nitrogen can put it further. Its conduction edge passes over up to as many empty levels that are spread over fewer than ten atoms.", "run_times": ["r²SCAN and HSE06 on the channel's crystal (4 atoms): 11 s on 16 vCPUs (Intel Xeon).", "melt, quench and vibrations of the glass with PET-MAD, 6 runs (116 atoms): 2,576 to 3,053 s each on 4 vCPUs (AMD EPYC).", "r²SCAN relaxation of the glass in the DFT code, 6 runs (116 atoms): 198 to 528 s each on 16 vCPUs (AMD EPYC, Intel Xeon).", "levels of the glass in the DFT code, once with HSE06 and twice with dielectric-dependent PBE0, 6 runs (116 atoms): 455 to 645 s each on 16 vCPUs (AMD EPYC).", "melt and quench of the insulator on the channel with PET-MAD, 10 runs (296 atoms): 809 to 2,228 s each on 16 vCPUs (AMD EPYC, Intel Xeon).", "r²SCAN relaxation of the stack in the DFT code, 10 runs (386 atoms): 384 to 1,216 s each on 16 vCPUs (Intel Xeon)."]}